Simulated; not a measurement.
{"step": "Al(CH3O)(CH3)* → Al(CH3)* + CH3O*", "face": "D0₂₃-ZrAl₃(110)", "about": "Part of a network of reactions for the thermal atomic layer deposition of ZrAl3 on itself. The slab was cut from the crystal at rev-vdW-DF2's lattice (a = 4.007, c = 17.296 Å), and is 8.6 Å thick, with its lowest 57% of atoms held and Al outermost. In rev-vdW-DF2 it had the lowest surface energy of 26 endings of 5 low-index faces that aren't polar, each in its smallest cell, at chemical potentials midway between those of the film's equilibria with its two neighbouring solids. In rev-vdW-DF2's tests of this slab with Cl, CO and an adatom, a finer k-mesh than the energies' moved an energy of adsorption by up to 0.03 eV (1.9%), a wider cell (where the site was the same) by 0.01 eV (0.7%), and more held layers by 0.05 eV (3.6%), where the percentages are of those energies' mean size. The film is taken to be this form of the crystal, though it may grow in another, or be amorphous.", "method": "Plane-wave PAW DFT in our DFT code. rev-vdW-DF2 made the structures and vibrations, from starts that learned potentials proposed, and r²SCAN+rVV10, optB88-vdW and RPBE are single points on those structures. optB88-vdW is close kin to rev-vdW-DF2, so their agreement shows little, and RPBE has no dispersion, so it binds large fragments too weakly. A star marks what is adsorbed. Each fragment is alone in its cell on a clean face, where a film that grows is crowded and rough. Energies are electronic, with no zero-point energy unless they say so. The slab is Al66Zr18, with its lowest 48 atoms held, in a cell of 1.47 nm² by 25 Å, with a dipole correction. Its k-mesh is 2×2 shifted for structures and 3×3 shifted for energies, which are extrapolated from a Gaussian smearing of 0.2 eV. Each energy had a search for lower electronic states. rev-vdW-DF2's also tested for a magnet, and the other methods have spin only where it found one. Wavenumbers are with the slab held still, so by the reduced mass the stretch of a bond to one of its atoms is too low, by up to about half where that atom is much the lighter. Reactants and products are each at their lowest found, and apart, from runs that aren't among those timed here. Atoms count as bonded within 1.22 times the sum of their covalent radii plus 0.1 Å, and hollows of different stacking aren't told apart.", "search": "The learned potential PET-MAD began 18 scans and 40 guesses with the bonds half made, and refined the lowest, which it also tried at 24 other places. Another learned potential climbed from 32 copies of the lowest tops. DFT tried 3 of the lowest paths, and a lower one may exist. Moves between sites and conformers are taken to be faster than the step. One calculator jumped between all these structures, which is the likely cause of any warning on its trajectory's energy.", "known_errors": ["Against 15 barriers of small molecules on Ru, Rh, Ir and NiAl, derived from measurements (three are those of functionals that match molecular beams, one of them RPBE), the mean absolute error was 0.41 eV (46% of the mean size) in rev-vdW-DF2, 0.50 (55%) in r²SCAN+rVV10, 0.35 (39%) in optB88-vdW and 0.16 (18%) in RPBE. On average rev-vdW-DF2 put the 7 from the gas 0.56 eV (77%) too low, the 5 splittings on the surface 0.29 eV (31%) too low and the 3 recombinations 0.28 eV (22%) too high. In rev-vdW-DF2, 29 differences between them of over 0.2 eV (0.87 on average) were 58% off, and 86% had the right sign. So rev-vdW-DF2 missed our pass mark (0.2 eV and 25%, with differences under 50% off and 85% right in sign). RPBE met it. Trends between faces are barely tested. No measured case had a halogen, a precursor or a large ligand, or was on Mo or a silicide.", "In all 26 whole reactions that were checked against tabulated enthalpies (of metal halides, carbonyls and RuO₄), all four methods put the way from the gaseous precursor to the film too far uphill, by a mean 1.6 to 1.9 eV a molecule (47% to 57% of the mean size). Their spread doesn't show this error, and how it's shared among the steps is unknown.", "A random 162 steps were searched again on PET-MAD alone, about three times as hard and from another seed. In rev-vdW-DF2 its top was over 0.1 eV lower (about 14% of a typical barrier) in 24, and that much higher in 11. Only 10 of the lower ones were converged saddles that lead to the products, and those were at most 0.5 eV lower.", "As a test of the program alone, VASP made r²SCAN+rVV10 single points on the same structures for 1099 steps of smaller fragments without spin. Its barriers differed from our DFT code's by a mean 0.004 eV (0.6% of their mean size), and by at most 0.03."], "outcome": "The top is a saddle that was converged on DFT's forces, with a negative curvature along its mode. DFT relaxations from its two sides gave the structures before and after it. Those could stop at 0.05 eV/Å, so either may be a shelf and no true minimum.", "top_above_the_reactants_eV": {"rev-vdW-DF2": 0.58, "r²SCAN+rVV10": 0.61, "optB88-vdW": 0.61, "RPBE": 0.65, "range": "0.07 eV, 11% of their mean size (0.03 eV without RPBE)"}, "reaction_energy_eV": {"rev-vdW-DF2": 0.16, "r²SCAN+rVV10": 0.08, "optB88-vdW": 0.21, "RPBE": 0.11, "range": "0.13 eV, 93% of their mean size (0.13 eV without RPBE)", "signs": "agree"}, "rates": {"about": "By transition-state theory, at kT/h over the highest in free energy of the top and the two sides, with no tunnelling, diffusion or count of equivalent paths. Where two fragments meet, a constant is per site, and is to be multiplied by both coverages. The adsorbate's atoms vibrate harmonically on a rigid slab, with imaginary modes and those under 50 cm⁻¹ raised to that, which understates the entropy of what is loosely bound.", "°C": [200, 300, 400], "forward": {"rev-vdW-DF2_zero_point_change_to_the_top_eV": -0.01, "rev-vdW-DF2_prefactor_over_the_top_at_300_°C_per_s": "1.2e+12", "log10_rate_constant_per_s": {"rev-vdW-DF2": [6.0, 7.1, 7.8], "r²SCAN+rVV10": [5.7, 6.8, 7.6], "optB88-vdW": [5.7, 6.8, 7.6], "RPBE": [5.2, 6.4, 7.3], "range": [0.8, 0.7, 0.5], "range_without_RPBE": [0.3, 0.3, 0.2]}}, "backward": {"rev-vdW-DF2_zero_point_change_to_the_top_eV": 0.0, "rev-vdW-DF2_prefactor_over_the_top_at_300_°C_per_s": "9.2e+11", "log10_rate_constant_per_s": {"rev-vdW-DF2": [7.4, 8.2, 8.8], "r²SCAN+rVV10": [6.4, 7.3, 8.0], "optB88-vdW": [7.6, 8.4, 8.9], "RPBE": [6.2, 7.2, 7.9], "range": [1.4, 1.2, 1.0], "range_without_RPBE": [1.2, 1.1, 0.9]}}}, "in_rev-vdW-DF2": {"apart": {"Al(CH3O)(CH3)*": "Al to 4 Al and 1 Zr; O to 1 Al", "Al(CH3)*": "Al to 5 Al", "CH3O*": "O to 2 Al"}, "along_the_path": {"before": {"eV_against_the_top_on_the_structures_mesh": -0.49, "parting_Al1–O10_Å": 1.86, "bonded": "Al to 3 Al and 1 Zr; O to 1 Al"}, "top": {"eV_against_the_top_on_the_structures_mesh": 0.0, "parting_Al1–O10_Å": 2.08, "bonded": "Al to 3 Al and 1 Zr; O to 2 Al"}, "after": {"eV_against_the_top_on_the_structures_mesh": -0.36, "parting_Al1–O10_Å": 3.84, "bonded": "Al to 4 Al and 1 Zr; O to 2 Al"}}, "at_the_top": {"bonds_to_the_slab_Å": {"Al1–Al(s)": [2.63, 2.73, 2.98], "Al1–Zr(s)": [2.89], "O10–Al(s)": [1.92, 2.37]}, "own_bonds_Å": {"Al1–C2": 1.97, "Al1–O10": 2.08, "C6–O10": 1.46}, "bader_charge_e": -0.71, "bader_charges_e": {"Al1": 0.98, "C2": -0.71, "C6": 0.42, "O10": -1.48}, "work_function_eV": {"clean": 4.21, "with_it": 3.8}, "d_band_centre_of_the_bonded_atoms_when_clean_eV": 1.24, "largest_move_of_a_slab_atom_Å": 0.24, "wavenumbers_cm-1": "77i 43 92 107 122 142 152 177 207 232 268 370 610 616 662 926 1132 1136 1169 1392 1401 1412 1437 1440 2925 2932 2996 3008 3015 3032", "structure_Å": "Al1 0.00 0.00 1.17; C2 -0.43 0.40 3.06; H3 -0.24 -0.48 3.70; H4 0.18 1.23 3.44; H5 -1.49 0.67 3.17; C6 2.60 -0.89 2.64; H7 2.67 -0.03 3.33; H8 3.60 -1.30 2.44; H9 1.96 -1.67 3.08; O10 2.02 -0.43 1.38; Zr(s) -0.85 -0.95 -1.42; Al(s) 1.11 1.10 -1.36; Al(s) 1.64 -1.64 -0.06; Al(s) -1.55 1.69 -0.31; Al(s) 3.56 0.65 -0.06"}}, "run_times": ["a search for a fragment's poses with the learned potential PET-MAD (94 atoms): 959 s on 16 vCPUs (Intel Xeon).", "a search for a step's saddles with the learned potential PET-MAD (94 atoms): 1,195 s on 16 vCPUs (Intel Xeon).", "rev-vdW-DF2 search for a saddle and its ends in our DFT code, with the learned potential PET-MAD choosing the steps, 2 runs (94 atoms): 802 to 835 s each on 16 vCPUs (Intel Xeon).", "rev-vdW-DF2 relaxation of a slab in our DFT code (84 atoms): 34 s on 16 vCPUs (Intel Xeon).", "rev-vdW-DF2 single point on a slab in our DFT code, with a search for lower electronic states, 3 runs (84 to 94 atoms): 63 to 452 s each on 16 vCPUs (AMD EPYC, Intel Xeon).", "r²SCAN+rVV10 single point on a slab in our DFT code, with a search for lower electronic states, 2 runs (84 to 94 atoms): 99 to 823 s each on 16 vCPUs (AMD EPYC, Intel Xeon).", "optB88-vdW single point on a slab in our DFT code, with a search for lower electronic states, 2 runs (84 to 94 atoms): 55 to 56 s each on 16 vCPUs (AMD EPYC).", "RPBE single point on a slab in our DFT code, with a search for lower electronic states, 2 runs (84 to 94 atoms): 31 to 90 s each on 16 vCPUs (AMD EPYC, Intel Xeon).", "searches for saddles and their ends with a learned potential, and not DFT (94 atoms): 23 s on one shared H100.", "rev-vdW-DF2 force constants of an adsorbate by finite differences in our DFT code, 2 runs (94 atoms): 520 to 822 s each on 16 vCPUs (Intel Xeon)."]}